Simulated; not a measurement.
{"formula": "Ti4AlSnC2", "space_group": "P-6m2", "property": "relaxed structure and formation energy", "method": {"name": "r²SCAN", "program": "dft", "known_error": "On alloys and other crystals with few anions or none in our tests, it missed measured formation enthalpies by 0.05 eV per atom and volumes by 1.5% on average. Its competing phases and elements may have used one too. Put on one zero, their energies agreed within 0.13 meV per atom in nine of ten, but about one magnetic run in fifty ended in another state."}, "notes": ["A learned potential took the relaxation's first steps, and DFT finished it. No distortion of lower symmetry was looked for, except any that an order of spins or orbitals brings, so the crystal may be unstable against one.", "The values with spin–orbit coupling rest on a further run, with no atom moved. All the others leave it out.", "The hull is built from a list of measured and predicted phases of these elements, in the same method. Most of those were relaxed by a learned potential and then loosely by DFT, which in a few left the potential's cell as it was.", "In our tests the cohesive energies of 22 transition metals missed by 0.4 eV per atom on average, and a compound carries its elements' errors in proportion.", "The states at the Fermi level are averaged over about 0.1 eV.", "A label such as Ti1 counts that element's sites, in the structure's order.", "r²SCAN puts grey tin, the reference for Sn, about 0.1 eV per atom too far below white tin, the metal (against the real difference in Mehl et al., arXiv:2010.07168). So a metal's formation energy can be about 0.1 eV too high for each Sn atom, as our fit to measured intermetallics also finds, with a wide scatter. That changes its energy above the hull only where elemental Sn is a competing phase."], "structure": {"cell": {"a": 3.112, "c": 13.702}, "sites": [["Ti", "2g", 0, 0, 0.329], ["Ti", "2h", "1/3", "2/3", 0.1644], ["Al", "1a", 0, 0, 0], ["Sn", "1d", "1/3", "2/3", 0.5], ["C", "2i", "2/3", "1/3", 0.2472]], "relaxed_in": "r²SCAN", "before_relaxation": {"source": "a calculated one from the Open Quantum Materials Database", "space_group": "P-6m2", "cell": {"a": 3.122, "c": 13.723}, "sites": [["Ti", "2g", 0, 0, 0.3286], ["Ti", "2h", "1/3", "2/3", 0.1639], ["Al", "1a", 0, 0, 0], ["Sn", "1d", "1/3", "2/3", 0.5], ["C", "2i", "2/3", "1/3", 0.2466]]}}, "values": {"formation_energy_eV_per_atom": -0.791, "energy_above_hull_meV_per_atom": 28, "cohesive_energy_eV_per_atom": 5.89, "band_gap_eV": 0.0, "states_at_fermi_level_per_eV_per_atom": 0.35, "unenhanced_sommerfeld_coefficient_mJ_per_K2_per_mol_of_atoms": 0.84, "density_g_per_cm3": 5.22, "volume_Å3_per_atom": 14.37, "magnetic_order": "none", "formation_energy_with_spin_orbit_eV_per_atom": -0.791, "band_gap_with_spin_orbit_eV": 0.0, "states_at_fermi_level_with_spin_orbit_per_eV_per_atom": 0.36, "dimensions_of_bonding": 3, "is_polar": false, "nearest_neighbours_Å": {"Ti–C": 2.12, "Ti–Al": 2.88, "Ti–Sn": 2.95}, "neighbours": {"Ti1": "3 C at 2.12 Å, 9 Ti (3 at 2.88 and 6 at 3.11 Å) and 3 Sn at 2.95 Å", "Ti2": "3 C at 2.13 Å, 3 Al at 2.88 Å and 9 Ti (3 at 2.88 and 6 at 3.11 Å)", "Al": "6 Ti at 2.88 Å and 6 Al at 3.11 Å [anticuboctahedron]", "Sn": "6 Ti at 2.95 Å and 6 Sn at 3.11 Å [anticuboctahedron]", "C": "6 Ti (3 at 2.12 and 3 at 2.13 Å) [CTi₆ octahedron, angles 86 to 95°]"}, "lowest_mixture_of_other_formulas": [{"formula": "Ti6Al2SnC3", "space_group": "Cmcm", "share_of_atoms": 0.5, "formation_energy_eV_per_atom": -0.817, "structure_is_from": "our own calculations"}, {"formula": "Ti6AlSn2C3", "space_group": "Cmcm", "share_of_atoms": 0.5, "formation_energy_eV_per_atom": -0.82, "structure_is_from": "our own calculations"}], "energy_above_that_mixture_meV_per_atom": 28}, "notes_on_the_results": {"notes": ["Through its 3 C, each Ti shares edges with 3 Ti, and corners with 9 Ti (Ti–C–Ti 94 to 180°). That count leaves out Al and Sn.", "The formation energy is relative to ω-Ti (lower in r²SCAN than its usual form), fcc Al, grey Sn and graphite.", "Another structure of this formula, one from our own calculations in space group Pmmn, lies 27 meV per atom below the crystal. That structure has a formation energy of −0.818 eV per atom and 14.3 Å³ per atom, and is listed with 16 atoms in its primitive cell. On its own mesh of k-points, that structure's gap is zero in r²SCAN.", "No lower state came from starting with parallel spins."]}, "run_times": {"relaxation_and_ground_state": ["The learned potential PET-MAD, first guess at the structure, which DFT may not use (8 atoms): 12 s on 4 vCPUs (AMD EPYC).", "r²SCAN single point, 5 runs (8 atoms): from 9 s (363 k-points, light settings) to 16 s (363 k-points, spin-polarised, light settings) on 4 vCPUs (AMD EPYC), summing to 66 s.", "r²SCAN relaxation (8 atoms, 432 k-points, 5 steps): 16 s on 4 vCPUs (AMD EPYC).", "r²SCAN relaxation (8 atoms, 1,024 k-points, 3 steps): 11 s on 16 vCPUs (AMD EPYC).", "r²SCAN single point with band energies (8 atoms, 507 k-points, bands at 164 k-points): 24 s on 4 vCPUs (AMD EPYC).", "r²SCAN single point with density of states (8 atoms, 243 k-points, 1,944-point k-mesh for the density of states): 19 s on 4 vCPUs (AMD EPYC).", "r²SCAN+SOC single point with density of states (8 atoms, 243 k-points, 1,944-point k-mesh for the density of states): 22 s on 16 vCPUs (AMD EPYC).", "Together these used 18 vCPU-minutes."]}}